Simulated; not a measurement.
{"formula": "YMn6As4", "space_group": "P-6m2", "property": "Bader charges", "method": {"name": "r²SCAN, with Bader's analysis of the density", "program": "our DFT code", "known_error": "In our tests on over 100 crystals, our DFT code's and VASP's mean charges of an element differed by 0.01 e in the median, and by about 0.3 e at most, in perchlorates, where our DFT code's match a calculation with all the electrons."}, "notes": ["Sites are numbered by element in the order of the structure's list, and are given only where an element's atoms differ by 0.05 e or more.", "A range is over the atoms of one site, which the magnetic order or its distortion makes unlike.", "A Bader charge is not an oxidation state: in a salt it's usually smaller, and in an alloy it also counts how the atoms share the space.", "Our own script averages the atoms' charges, and gives any maximum of the density on a bond between two like atoms of a non-metal or metalloid to those atoms.", "Electrons between the atoms, as in an electride, count as an atom's unless the density has a maximum there.", "The remaining notes are on the crystal's structure and ground state.", "r²SCAN can give a metal moments that are too large, or that the real one lacks, and can choose the wrong order.", "r²SCAN's large moments on Mn made several metals' volumes over 5% too large in our tests."], "caution": "The crystal's structure or ground state is in some doubt; see the notes after the results.", "structure": {"cell": {"a": 7.491, "c": 3.803}, "sites": [["Y", "1a", 0, 0, 0], ["Mn", "3j", 0.537, 0.463, 0], ["Mn", "3k", 0.2045, 0.7955, 0.5], ["As", "1c", "1/3", "2/3", 0], ["As", "3k", 0.8233, 0.1767, 0.5]], "relaxed_in": "r²SCAN", "starting_structure": "a calculated one from the Alexandria database"}, "values": {"mean_charges_e": {"Y": 1.71, "Mn": 0.65, "As": -1.4}, "charges_of_unlike_sites_e": {"Mn1": {"from": 0.72, "to": 0.78}, "Mn2": 0.54, "As1": -1.43, "As2": -1.39}, "mean_basin_volumes_Å3": {"Y": 15.3, "Mn": 13.0, "As": 22.9}}, "ground_state": {"method": "r²SCAN", "program": "our DFT code", "energy_above_hull_meV_per_atom": 59, "magnetic_order": "ferrimagnetic"}, "notes_on_the_results": {"notes": ["The remaining notes are on the crystal's structure and ground state.", "A non-collinear magnetic order, of which none was calculated, is likely to be lower.", "In its magnetic order, a distortion shifts atoms by up to 0.06 Å, which is averaged out in the structure that is given."]}, "run_times": {"this_property": ["Our DFT code, r²SCAN single point with Bader charges (11 atoms, 480 k-points, spin-polarised): 55 s on 16 vCPUs (AMD EPYC)."]}}